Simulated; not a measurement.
{"formula": "Co2Ge", "space_group": "P6_3/mmc", "property": "plasma frequency and Fermi velocity", "method": {"name": "r²SCAN", "program": "The DFT code and BoltzTraP2 26.3.1", "known_error": "In our tests on 28 metals, its plasma frequencies missed the measured ones by 13% in the median and were mostly too high, most of all in the magnets Fe and FeSn, at 1.7 and 2.6 times the measured."}, "notes": ["BoltzTraP2 interpolated the bands from 1680 irreducible k-points. The sums over the Fermi surface are at 300 K, without spin–orbit coupling, averaged over magnetic domains. The plasma frequency is Drude's, unscreened. All electrons are taken to have one mean free path λ, which isn't calculated. Correlations that make electrons heavier are left out.", "These are the figures of the magnetic order that is given, and can change much with that order.", "The remaining notes are on the crystal's structure and ground state.", "A real form can lie above another if it is made at high pressure or temperature. DFT can also misrank two forms, as r²SCAN puts rutile above anatase, and hcp Co above bcc.", "r²SCAN puts the magnetic metals Cr, Fe and Co too low in energy beside many of their compounds, so one that has been made can seem unstable, most of all where that element is among its competing phases.", "A non-collinear magnetic order, of which none was calculated, may be lower.", "r²SCAN can give a metal moments that are too large, or that the real one lacks, and can choose the wrong order."], "caution": "The crystal's structure or ground state is in some doubt; see the notes after the results.", "values": {"plasma_frequency_eV": 2.68, "rms_fermi_velocity_1e5_m_per_s": 2.29, "resistivity_times_mean_free_path_1e-16_ohm_m2": 17.2, "lowest_plasma_frequency_eV": 2.66, "highest_plasma_frequency_eV": 2.68, "resistivity_times_mean_free_path_along_best_axis_1e-16_ohm_m2": 15.4, "resistivity_times_mean_free_path_along_worst_axis_1e-16_ohm_m2": 18.3}, "structure": {"cell": {"a": 4.034, "c": 4.901}, "sites": [["Co", "2a", 0, 0, 0], ["Co", "2c", "1/3", "2/3", 0.25], ["Ge", "2d", "1/3", "2/3", 0.75]], "relaxed_in": "r²SCAN", "starting_structure": "a calculated one from the Materials Project"}, "ground_state": {"method": "r²SCAN", "program": "dft", "energy_above_hull_meV_per_atom": 138, "magnetic_order": "antiferromagnetic"}, "notes_on_the_results": {"notes": ["The plasma frequency is 2.68 eV in the ab plane and 2.66 along c, with a root mean square of 2.68.", "The resistivity times λ is 18.3 × 10⁻¹⁶ Ω m² in the ab plane and 15.4 along c, with a harmonic mean of 17.2.", "The remaining notes are on the crystal's structure and ground state.", "Another structure of this formula, one from the Materials Project in space group Pnma, lies 56 meV per atom below the crystal.", "In its magnetic order, a distortion strains the crystal by up to 1.3% and shifts atoms by up to 0.09 Å, which is averaged out in the structure that is given."]}, "run_times": {"this_property": ["r²SCAN single point with band energies, 11 runs (12 atoms, 630 k-points, spin-polarised): from 34 s (bands at 258 k-points) to 83 s (bands at 320 k-points) on 16 vCPUs, summing to 9.4 min.", "BoltzTraP2, band interpolation and Boltzmann transport, 4 runs (12 atoms, 22 bands): from 6 s (105 irreducible k-points) to 19 s (1,680 irreducible k-points) on 4 vCPUs (Intel Xeon), summing to 40 s.", "Together these used 2.6 vCPU-hours."]}}